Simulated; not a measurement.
{"material": "Al0.75Sc0.25N with Zn on 12.5% of the cation sites and compensating vacancies on 4.17% of the N sites, stress-free", "series": ["Wurtzites with 6 Zn on cation sites and 2 anion vacancies, in a cell of 48 formula units, stress-free: the host changes", "Al0.75Sc0.25N with 6 X on cation sites and 2 anion vacancies, in a cell of 48 formula units, stress-free: the element X changes", "Al0.75Sc0.25N with 3n Zn on cation sites and n anion vacancies, in a cell of 48 formula units, stress-free: the number n changes"], "method": "Plane-wave PAW DFT in our DFT code, with static nuclei, in a neutral periodic cell of 48 formula units, Al30Sc12Zn6N46. Structures were searched with the learned potential PET-MAD, which also proposed the steps, and relaxed on r²SCAN+rVV10's forces at the k-point (¼, ¼, ¼). Values in r²SCAN, PBEsol and LDA are each relaxed again in that functional, on its own lattice, and HSE06's are single points on the r²SCAN+rVV10 structures. Energies, gaps and charges are taken on four k-points that include Γ, after a search for lower electronic states, which also tries spin in the main method, and in the others if the gap is narrow. A gap is between the last filled and the first empty level there, a defect's included. The smooth cutoff is centred at 570 eV, or 510 eV in HSE06. The cell's size and c/a are free, and it keeps its hexagonal shape. The cations are in one fixed quasi-random arrangement. Coordinations are Hoppe's effective ones, with their weighted bond lengths. The dopants' and vacancies' sites aren't searched again in the reversed state, so it can differ in energy. Uniform reversal is a climbing elastic band on which the columns of atoms along c are held in step. The atoms are otherwise free. A barrier is its top over the starting state. That top wasn't tested for a second unstable direction, so a lower way may lie beside it. The polarisation is half the charge that a reversal moves along c, by Berry phases. Those phases, and the images' and the reversed state's energies, are at (¼, ¼, ¼). The steepest slope is the field along c at which the band's own path would run downhill throughout. Nothing is relaxed in a field, so it only estimates the intrinsic coercive field. Real films switch by nuclei and moving walls, at lower fields. The free path holds no atoms, and its barrier depends on the cell's size. It was searched with PET-MAD, on which its way between the saddles rests. The other methods have only the saddle that is highest in the main one.", "known_errors": ["The checks against measurements give mean differences, for r²SCAN+rVV10 unless another method is named. Our marks were set beforehand. A value's is in brackets, and changes between compositions or stresses have to be within 50% of their size, with 80% going the right way.", "The polarisation, against the remanent one of AlScN, AlBN, AlYN, AlGdN, GaScN and ZnMgO films: 7% off on 15 values (mark 10%); the changes are 37% off; 6 of 6 go the right way. This met our marks.", "The steepest slope of a uniform reversal's energy against its polarisation, in stress-free cells, against alloy films' coercive fields: 4.0 times as large on 9 values (mark 50%). This missed our marks. In clamped AlScN it's 6 times. Films switch by nuclei and moving walls.", "That slope's relative changes, against those of coercive fields: the changes are 39% off; 12 of 14 go the right way. This met our marks.", "Barriers have no measured values. Other dopants weren't checked, nor the effects of vacancies.", "VASP's r²SCAN+rVV10 differs by 1% on 6 barriers (of 228 meV per formula unit on average).", "In undoped crystals, on 24 barriers (of 409 meV per formula unit on average), the differences from the RPA are 3% for r²SCAN+rVV10, 4% for r²SCAN, 8% for PBEsol, 4% for LDA and 2% for HSE06.", "The free path is searched twice, the second time harder, and the lower sound one is kept. ", "Our DFT code warns that the Berry phases' mesh is coarse, but 2×2×4 k-points changed 7 polarisations by 0.2% at most.", "Another quasi-random arrangement of the dopants changed 12 uniform barriers by 4% on average, and 19 meV per formula unit at most."], "starting_state": {"r²SCAN+rVV10": {"a_A": 3.257, "c_A": 4.998, "c_over_a": 1.535, "mean_u": 0.4038, "least_and_most_buckling_of_a_column_A": [-0.1, 0.62], "volume_per_cation_site_A3": 22.96, "by_element": {"Al": {"coordination": 3.9, "bond_A": 1.893, "bader_charge_e": 2.49}, "Zn": {"coordination": 3.3, "bond_A": 1.996, "bader_charge_e": 1.03}, "Sc": {"coordination": 3.9, "bond_A": 2.081, "bader_charge_e": 1.88}, "N": {"coordination": 3.8, "bond_A": 1.933, "bader_charge_e": -2.25}}}, "gap_eV": {"r²SCAN+rVV10": 1.52, "HSE06": 2.21}}, "uniform_reversal": {"by the layered hexagonal structure": {"motion": "Each buckled layer flattens, and buckles the other way.", "barrier_meV_per_formula_unit": {"r²SCAN+rVV10": 80.4, "r²SCAN": 89.7, "PBEsol": 55.7, "LDA": 50.6, "HSE06": 82.9}, "polarisation_uC_per_cm2": {"r²SCAN+rVV10": 101.5, "r²SCAN": 102.3, "PBEsol": 100.4, "LDA": 100.8}, "steepest_slope_as_a_field_there_and_back_MV_per_cm": {"r²SCAN+rVV10": [12.9, 12.2], "r²SCAN": [13.8, 13.2], "PBEsol": [9.5, 9.2], "LDA": [9.2, 8.6]}, "reversed_state's_energy_meV_per_formula_unit": {"r²SCAN+rVV10": 4.0, "r²SCAN": 3.8, "PBEsol": 2.7, "LDA": 3.4}, "r²SCAN+rVV10": {"anions'_mean_travel_against_the_cations_A": 1.009, "effective_charge_of_an_anion_over_that_travel_e": -3.01, "images": {"charge_switched_uC_per_cm2": [0.0, 6.0, 14.5, 27.2, 45.6, 70.7, 102.3, 131.2, 156.4, 174.8, 187.7, 196.6, 203.0], "energy_meV_per_formula_unit": [0.0, 4.8, 18.3, 41.7, 67.9, 79.8, 74.9, 77.4, 67.7, 45.0, 22.9, 8.8, 4.0], "largest_force_left_eV_per_A": 0.07}}, "top": {"r²SCAN+rVV10": {"a_A": 3.396, "c_A": 4.388, "c_over_a": 1.292, "mean_u": 0.4756, "least_and_most_buckling_of_a_column_A": [-0.14, 0.15], "volume_per_cation_site_A3": 21.91, "by_element": {"Al": {"coordination": 4.1, "bond_A": 1.934, "bader_charge_e": 2.5}, "Zn": {"coordination": 3.4, "bond_A": 2.014, "bader_charge_e": 1.04}, "Sc": {"coordination": 4.6, "bond_A": 2.11, "bader_charge_e": 1.88}, "N": {"coordination": 4.1, "bond_A": 1.974, "bader_charge_e": -2.26}}}, "gap_eV": {"r²SCAN+rVV10": 0.62, "HSE06": 1.18}}}}, "lowest_free_path_found": {"search": "PET-MAD relaxed 10 paths, towards 1 reversed state. The one that was kept, by its r²SCAN+rVV10 top, began as the route by the layered hexagonal structure, taken by single columns. It has 18 high summits in PET-MAD, of which r²SCAN+rVV10 refined 1.", "barrier_meV_per_formula_unit": {"r²SCAN+rVV10": 55.0, "r²SCAN": 53.5, "PBEsol": 51.2, "LDA": 52.1, "HSE06": 52.8}, "r²SCAN+rVV10": {"barrier_eV_per_cell": 2.64, "barrier_over_the_lowest_uniform_one": 0.68, "columns_at_the_top": {"under a fifth of the way": 13, "on their way": 3, "over four fifths of the way": 8}}, "top": {"r²SCAN+rVV10": {"a_A": 3.278, "c_A": 4.973, "c_over_a": 1.517, "mean_u": 0.4843, "least_and_most_buckling_of_a_column_A": [-0.61, 0.61], "volume_per_cation_site_A3": 23.14, "by_element": {"Al": {"coordination": 3.8, "bond_A": 1.888, "bader_charge_e": 2.49}, "Zn": {"coordination": 3.1, "bond_A": 1.966, "bader_charge_e": 1.02}, "Sc": {"coordination": 4.0, "bond_A": 2.092, "bader_charge_e": 1.89}, "N": {"coordination": 3.7, "bond_A": 1.93, "bader_charge_e": -2.25}}}, "gap_eV": {"r²SCAN+rVV10": 1.47, "HSE06": 2.17}}}, "changes": {"from": "AlN with Sc on 25% of the cation sites, stress-free", "the barrier to uniform reversal by the layered hexagonal structure, in meV per formula unit": {"r²SCAN+rVV10": -37.0, "r²SCAN": -37.1, "PBEsol": -29.7, "LDA": -29.2, "HSE06": -32.4, "methods_agree_on_the_sign": "yes"}, "the barrier on the lowest free path found, in meV per formula unit": {"r²SCAN+rVV10": -20.2, "r²SCAN": -19.7, "PBEsol": -20.2, "LDA": -21.3, "HSE06": -19.5, "methods_agree_on_the_sign": "yes"}, "the polarisation that reverses by the layered hexagonal structure, in μC/cm²": {"r²SCAN+rVV10": -15.4, "r²SCAN": -15.0, "PBEsol": -15.2, "LDA": -15.8, "methods_agree_on_the_sign": "yes"}}, "r²SCAN+rVV10_structure_at_the_top_by_the_layered_hexagonal_structure": {"cell_A": [[10.187, 0.0, 0.0], [0.0, 11.763, 0.0], [0.0, 0.0, 8.775]], "fractional_positions": {"Al": "0.9982 0.0029 0.9842; 0.1557 0.2468 0.9855; 0.9948 0.1616 0.2411; 0.1686 0.4085 0.1965; 0.9956 0.9990 0.4829; 0.9914 0.1629 0.7258; 0.9990 0.4998 0.0004; 0.1601 0.9211 0.2357; 0.9725 0.5069 0.4396; 0.1677 0.7530 0.4906; 0.9952 0.6897 0.7210; 0.1609 0.9238 0.7347; 0.3333 0.1704 0.2424; 0.4993 0.4097 0.2404; 0.5096 0.2481 0.4857; 0.3338 0.5006 0.9885; 0.5075 0.7511 0.9803; 0.5062 0.9203 0.2358; 0.5105 0.7532 0.4874; 0.5061 0.9167 0.7316; 0.8401 0.2435 0.9749; 0.6689 0.1605 0.2364; 0.6718 0.0010 0.4853; 0.8312 0.2443 0.4919; 0.6702 0.1613 0.7332; 0.8382 0.7504 0.9743; 0.8392 0.9191 0.2403; 0.6687 0.5026 0.4815; 0.6756 0.6728 0.7355; 0.8374 0.9199 0.7243", "Zn": "0.1583 0.2301 0.4807; 0.1785 0.4047 0.7444; 0.0018 0.6774 0.2510; 0.8124 0.4045 0.7411; 0.6691 0.5051 0.9859; 0.8208 0.7576 0.4827", "Sc": "0.1546 0.7499 0.9828; 0.3309 0.0010 0.9837; 0.5026 0.2514 0.9848; 0.3350 0.9940 0.4786; 0.3284 0.1719 0.7208; 0.5086 0.4221 0.7336; 0.3373 0.6720 0.2318; 0.3323 0.4990 0.4785; 0.3366 0.6755 0.7327; 0.6760 0.9947 0.9789; 0.8255 0.4031 0.2186; 0.6736 0.6693 0.2252", "N": "0.0003 0.0023 0.2185; 0.1609 0.2500 0.2218; 0.9854 0.1584 0.4667; 0.0002 0.0029 0.7154; 0.1421 0.2525 0.7126; 0.0003 0.1643 0.9666; 0.1619 0.4187 0.9833; 0.0158 0.4962 0.2361; 0.1654 0.7606 0.2250; 0.0229 0.6418 0.5131; 0.1519 0.9128 0.4666; 0.1588 0.7653 0.7179; 0.9887 0.6457 0.9296; 0.1542 0.9234 0.9689; 0.3335 0.0030 0.2243; 0.5028 0.2457 0.2274; 0.3428 0.1738 0.4666; 0.5074 0.4122 0.4692; 0.3332 0.9919 0.7184; 0.5140 0.2448 0.7150; 0.3179 0.1775 0.9695; 0.4918 0.4244 0.9749; 0.3273 0.4836 0.2276; 0.5037 0.7640 0.2140; 0.3390 0.6781 0.4741; 0.5154 0.9132 0.4695; 0.3219 0.5003 0.7140; 0.5157 0.7567 0.7189; 0.3413 0.6621 0.9741; 0.5008 0.9089 0.9632; 0.6702 0.9986 0.2239; 0.8319 0.2327 0.2148; 0.6688 0.1648 0.4677; 0.8375 0.4110 0.4735; 0.6697 0.9996 0.7135; 0.8305 0.2373 0.7182; 0.6794 0.1689 0.9672; 0.8532 0.4084 0.9719; 0.6554 0.4914 0.2339; 0.8463 0.7614 0.2031; 0.6607 0.6638 0.4686; 0.8344 0.9260 0.4691; 0.6754 0.5151 0.7037; 0.8333 0.7598 0.7227; 0.6718 0.6767 0.9638; 0.8504 0.9119 0.9609"}}, "run_times": ["one route's r²SCAN+rVV10 relaxations and elastic bands in our DFT code, with starts and steps from PET-MAD (94 atoms): 2,024 s on 8 vCPUs (Intel Xeon).", "a search for paths with PET-MAD, and its r²SCAN+rVV10 saddles in our DFT code, 2 runs (94 atoms): 2,791 to 4,143 s each on 16 vCPUs (AMD EPYC, Intel Xeon).", "r²SCAN+rVV10 single points in our DFT code, with a search for lower electronic states and Bader charges (94 atoms): 852 s on 8 vCPUs (Intel Xeon).", "the phases, bands and saddle relaxed again in r²SCAN, in our DFT code, with steps from PET-MAD (94 atoms): 702 s on 8 vCPUs (Intel Xeon).", "r²SCAN single points in our DFT code, with a search for lower electronic states (94 atoms): 679 s on 8 vCPUs (Intel Xeon).", "the phases, bands and saddle relaxed again in PBEsol, in our DFT code, with steps from PET-MAD (94 atoms): 408 s on 8 vCPUs (AMD EPYC).", "PBEsol single points in our DFT code, with a search for lower electronic states (94 atoms): 220 s on 8 vCPUs (AMD EPYC).", "the phases, bands and saddle relaxed again in LDA, in our DFT code, with steps from PET-MAD (94 atoms): 579 s on 8 vCPUs (AMD EPYC).", "LDA single points in our DFT code, with a search for lower electronic states (94 atoms): 182 s on 8 vCPUs (AMD EPYC).", "HSE06 single points in our DFT code, with a search for lower electronic states (94 atoms): 7,827 s on 16 vCPUs (Intel Xeon).", "r²SCAN+rVV10 single points in our DFT code, with a search for lower electronic states and Berry phases (94 atoms): 661 s on 8 vCPUs (Intel Xeon).", "r²SCAN single points in our DFT code, with a search for lower electronic states and Berry phases (94 atoms): 516 s on 8 vCPUs (Intel Xeon).", "PBEsol single points in our DFT code, with a search for lower electronic states and Berry phases (94 atoms): 151 s on 8 vCPUs (Intel Xeon).", "LDA single points in our DFT code, with a search for lower electronic states and Berry phases (94 atoms): 95 s on 8 vCPUs (AMD EPYC)."]}